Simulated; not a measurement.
{"formula": "TaNb5Mo4", "space_group": "P4/mmm", "property": "orbital make-up of the electronic states", "method": {"name": "r²SCAN, with Löwdin's projections of the states", "program": "our DFT code", "known_error": "In our tests on 61 crystals, our DFT code and VASP agreed within 0.05 eV on a centre and 1 point on a share nine times in ten, but another choice of orbitals often changes a share by 10 to 60% of itself, and typically moves a centre by 0.1 eV, or by 0.3 for an early metal's d and 0.7 for a metal's p."}, "notes": ["Our DFT code projects the states on free atoms' orbitals, made orthogonal by Löwdin's method, and our own script averages over energy, so counts and shares are approximate.", "A shell's centre is the mean energy of the middle 80% of its filled states, over all its element's atoms, and its marks are the means around their 10% and 90% points. Its count includes its share of the bonds, so a formally empty shell has one too.", "Energies are from the Fermi level, and states are counted down to −17 eV. A shell may have gaps between its marks, so its centre is a mean and needn't be a level. Weight in a distant band can pull a mark far out, and the centre too.", "Densities of states are of both spins, and are converged to about 5%, except beside narrow peaks and in dips. Those at the Fermi level are averaged over about 0.1 eV, so beside a steep edge they take in its tail.", "The rest of the states lies in shells that aren't named, such as most elements' outer s, or in no orbital, as between the atoms. Most metals' empty p shells aren't projected on, so their neighbours' counts and shares take in part of that weight.", "These states are calculated without spin–orbit coupling, which would split Ta 5d."], "values": {"filled_shells": {"Ta 5d": {"electrons_per_atom": 3.9, "centre_eV": -1.72, "lower_mark_eV": -3.5, "upper_mark_eV": -0.3}, "Nb 4d": {"electrons_per_atom": 4.2, "centre_eV": -2.0, "lower_mark_eV": -3.7, "upper_mark_eV": -0.5}, "Mo 4d": {"electrons_per_atom": 5.3, "centre_eV": -1.95, "lower_mark_eV": -3.6, "upper_mark_eV": -0.5}}, "states_at_the_fermi_level_per_eV_per_atom": 0.75, "mean_states_per_eV_per_atom_in_ranges_from_the_fermi_level": {"−1.5 to 0 eV": 1.28, "−0.3 to 0 eV": 0.95, "0 to 0.3 eV": 0.61, "0 to 1.5 eV": 0.49}, "shares_at_the_fermi_level_percent": {"Nb 4d": 37, "Mo 4d": 34, "Ta 5d": 12, "the rest": 17}, "states_at_the_fermi_level_per_eV_per_atom_of_its_element": {"Ta 5d": 0.88, "Nb 4d": 0.56, "Mo 4d": 0.63}}, "structure": {"cell": {"a": 3.231, "c": 16.216}, "sites": [["Ta", "1a", 0, 0, 0], ["Nb", "1d", 0.5, 0.5, 0.5], ["Nb", "2h", 0.5, 0.5, 0.1061], ["Nb", "2h", 0.5, 0.5, 0.3028], ["Mo", "2g", 0, 0, 0.2022], ["Mo", "2g", 0, 0, 0.401]], "relaxed_in": "r²SCAN", "starting_structure": "a calculated one from the Alexandria database"}, "ground_state": {"method": "r²SCAN", "program": "our DFT code", "energy_above_hull_meV_per_atom": 23, "magnetic_order": "none"}, "notes_on_the_results": {"notes": ["Within 1.5 eV of the Fermi level the density of states, per eV and atom and averaged over about 0.1 eV, is highest (1.73) at −0.65 eV. It stays above half of that from −2.33 to −0.12 eV, which reaches beyond those 1.5 eV. Within 1.5 eV of the Fermi level it is lowest (0.34) at +0.70 eV."]}, "run_times": {"this_property": ["Our DFT code, r²SCAN single point with density of states (10 atoms, 363 k-points, 1,600-point k-mesh for the density of states): 16 s on 16 vCPUs (AMD EPYC)."]}}